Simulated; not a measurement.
{"formula": "CaY2Se4", "space_group": "Imma", "property": "electric field gradients and quadrupole couplings", "method": {"name": "r²SCAN+rVV10", "program": "dft", "known_error": "In our tests on 74 crystals, 83 quadrupole couplings of various elements lay typically 10% from the measured ones, and within 25% four times in five, though small ones can be far off."}, "notes": ["The gradients are for atoms at rest. Vzz is the tensor's principal value of largest size. A coupling is the size of eQVzz/h, for the isotope's tabulated quadrupole moment Q (Stone, IAEA, INDC(NDS)-0833, 2021). A site's number counts its element's sites in the structure's order.", "The remaining notes are on the crystal's structure and ground state.", "The gap in r²SCAN+rVV10 is typically 20 to 30% too narrow, by our tests."], "caution": "The crystal's structure or ground state is in some doubt; see the notes after the results.", "values": {"sites": {"Ca": {"Vzz_1e21_V_per_m2": -1.25, "asymmetry": 0.07, "Vzz_axis": "along c (towards a neighbouring Se)", "isotope": "43Ca", "quadrupole_coupling_size_MHz": 1.23, "highest_NQR_line_MHz": 0.264}, "Y1": {"Vzz_1e21_V_per_m2": -3.76, "asymmetry": 0.17}, "Y2": {"Vzz_1e21_V_per_m2": 1.95, "asymmetry": 0.73}, "Se1": {"Vzz_1e21_V_per_m2": 3.24, "asymmetry": 0.58}, "Se2": {"Vzz_1e21_V_per_m2": -5.03, "asymmetry": 0.21}}}, "structure": {"cell": {"a": 8.254, "b": 8.269, "c": 11.444}, "sites": [["Ca", "4a", 0, 0, 0], ["Y", "4b", 0, 0, 0.5], ["Y", "4c", 0.25, 0.25, 0.25], ["Se", "8h", 0, 0.0113, 0.2534], ["Se", "8i", 0.2434, 0.25, 0.5011]], "relaxed_in": "r²SCAN+rVV10", "starting_structure": "a calculated one from the Alexandria database"}, "ground_state": {"method": "r²SCAN+rVV10", "program": "dft", "energy_above_hull_meV_per_atom": 18, "magnetic_order": "none"}, "notes_on_the_results": {"notes": ["Among the atoms of Ca, Vzz lies along 2 different directions.", "The remaining notes are on the crystal's structure and ground state.", "The crystal lies 18 meV per atom above another structure of this formula, one built by analogy with a form of CaY₂S₄, in space group Pnma."]}, "run_times": {"this_property": ["r²SCAN+rVV10 single point with electric field gradients (14 atoms, 5×5×5 k-mesh): 12 s on 16 vCPUs (AMD EPYC)."]}}